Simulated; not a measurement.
{"formula": "MgPd6Ag5", "space_group": "Cmmm", "property": "orbital make-up of the electronic states", "method": {"name": "r²SCAN, with Löwdin's projections of the states", "program": "our DFT code", "known_error": "In our tests on 61 crystals, our DFT code and VASP agreed within 0.05 eV on a centre and 1 point on a share nine times in ten, but another choice of orbitals often changes a share by 10 to 60% of itself, and typically moves a centre by 0.1 eV, or by 0.3 for an early metal's d and 0.7 for a metal's p."}, "notes": ["Our DFT code projects the states on free atoms' orbitals, made orthogonal by Löwdin's method, and our own script averages over energy, so counts and shares are approximate.", "A shell's centre is the mean energy of the middle 80% of its filled states, over all its element's atoms, and its marks are the means around their 10% and 90% points. Its count includes its share of the bonds, so a formally empty shell has one too.", "Energies are from the Fermi level, and states are counted down to −12 eV. A shell may have gaps between its marks, so its centre is a mean and needn't be a level. Weight in a distant band can pull a mark far out, and the centre too.", "Densities of states are of both spins, and are converged to about 5%, except beside narrow peaks and in dips. Those at the Fermi level are averaged over about 0.1 eV, so beside a steep edge they take in its tail.", "The rest of the states lies in shells that aren't named, such as most elements' outer s, or in no orbital, as between the atoms. Most metals' empty p shells aren't projected on, so their neighbours' counts and shares take in part of that weight."], "values": {"filled_shells": {"Pd 4d": {"electrons_per_atom": 9.5, "centre_eV": -2.09, "lower_mark_eV": -4.4, "upper_mark_eV": -0.8}, "Ag 4d": {"electrons_per_atom": 9.8, "centre_eV": -4.38, "lower_mark_eV": -5.4, "upper_mark_eV": -2.2}}, "states_at_the_fermi_level_per_eV_per_atom": 0.37, "mean_states_per_eV_per_atom_in_ranges_from_the_fermi_level": {"−1.5 to 0 eV": 1.33, "−0.3 to 0 eV": 0.42, "0 to 0.3 eV": 0.33, "0 to 1.5 eV": 0.25}, "shares_at_the_fermi_level_percent": {"Pd 4d": 53, "Ag 4d": 7, "the rest": 39}, "states_at_the_fermi_level_per_eV_per_atom_of_its_element": {"Pd 4d": 0.4, "Ag 4d": 0.066}}, "structure": {"cell": {"a": 4.053, "b": 12.138, "c": 7.772}, "sites": [["Mg", "2a", 0, 0, 0], ["Pd", "4l", 0, 0.5, 0.2433], ["Pd", "8n", 0, 0.1652, 0.2476], ["Ag", "2d", 0, 0, 0.5], ["Ag", "4i", 0, 0.332, 0], ["Ag", "4j", 0, 0.334, 0.5]], "relaxed_in": "r²SCAN", "starting_structure": "a calculated one from the Alexandria database"}, "ground_state": {"method": "r²SCAN", "program": "our DFT code", "energy_above_hull_meV_per_atom": 19, "magnetic_order": "none"}, "notes_on_the_results": {"notes": ["Within 1.5 eV of the Fermi level the density of states, per eV and atom and averaged over about 0.1 eV, is highest (2.06) at −1.10 eV. Within 1.5 eV of the Fermi level it is lowest (0.20) at +1.30 eV."]}, "run_times": {"this_property": ["Our DFT code, r²SCAN single point with density of states (12 atoms, 405 k-points, 2,601-point k-mesh for the density of states): 41 s on 16 vCPUs (Intel Xeon)."]}}